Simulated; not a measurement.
{"material": "amorphous B₀.₅Ti₀.₅O₁.₀₇N₀.₄₆ on SiGe₃", "family": "amorphous insulators on silicon, germanium and other cubic channels", "design": {"channel": "SiGe3", "host": "B", "guest": "Ti", "share": 0.5, "nitrogen": 0.3}, "what": "one periodic stack of amorphous B₀.₅Ti₀.₅O₁.₀₇N₀.₄₆ and SiGe₃(001), with two interfaces", "formula": "Ti29B29Ge64N31O71Si24", "method": "A stack is periodic, with two abrupt interfaces on SiGe₃(001), and has no native oxide, interlayer, hydrogen or fixed charge. The insulator has just enough extra anions to take the electrons of the faces' cut bonds. The channel is an unstrained, ordered cell of eight atoms, and not a random alloy. The insulator was melted and quenched between the faces by the learned potential PET-MAD, with every mass set to 25 u, under restraints that keep the channel whole, its back bonds free of anions, the anions apart and the film unpolarised. Then r²SCAN relaxed it for up to about eight steps at one k-point, with the channel's inner planes held, and lined up the two sides by the potentials at their atoms. The insulator's edges are medians over 6 cells of the glass alone, which PET-MAD quenched and r²SCAN relaxed. They are from PBE0 with 1/ε∞ of exact exchange, in one snapshot of PET-MAD's zero-point and 300 K vibrations. The channel's edges are HSE06's at r²SCAN's lattice, with the valence edge raised as spin–orbit coupling raises r²SCAN's. The code is our DFT code, but for the channel's lattice and spin–orbit shift and the glass's ε∞, which are VASP's.", "check_against_measurements": {"summary": "This method failed its check, against internal photoemission from one group on 12 channels and photoemission from seven groups on silicon. Between channels, a change in the insulator's conduction edge over the channel's valence edge was 0.68 eV off (root mean square), where 0.5 was allowed and predicting no change gives 0.70. A change of insulator was 0.69 eV off for electrons, against 0.64, and 0.87 for holes, against 0.92. Without silica, both were about twice as far off as predicting no change. Against internal photoemission, the conduction edges of insulators other than silica lay 0.5 eV too low on silicon, on average, and 0.5 eV too high on germanium. Barriers for holes were 0.7 eV too high on average, and Al₂O₃'s and HfO₂'s on silicon 0.9 to 2.3 eV too high. Nine of the alloy channels weren't compared, SiGe among them. The channel's gap, which the barrier for electrons subtracts, is unchecked, as are the density, the permittivity and the bonds.", "properties": {}}, "caveats": ["The potential feels no long-range field, and it sets where the ions near the interface end up, and so the interface's dipole. Melting eight pairs again in r²SCAN moved their mean barriers by up to 0.7 eV, and the standard errors leave that out.", "A stack has a gap if r²SCAN gives it over 0.3 eV at its one k-point. The others are averaged in, and the mean is unsound if they are the majority.", "By our own rule, a cell is partly crystallised if its cations' strongest Bragg peak is over half a perfect crystal's. Glassy ones have 0.15 to 0.4 of it, and some lie between.", "The hybrid's gaps of these glasses can miss those of real films by about 2 eV either way. Silica's is 9.9 eV against a measured 8.9 (Afanas'ev and Stesmans, 2000)."], "this_stack": {"electron_barrier_ev": 1.644, "hole_barrier_ev": 1.604, "r2scan_gap_at_one_k_point_ev": 0.014}, "mean_of_all_stacks": {"electron_barrier_ev": 1.138, "hole_barrier_ev": 2.112, "percent_with_a_gap": 60.0}, "partly_crystallised": false, "strongest_bragg_peak_of_the_cations": 0.199, "mean_atom_of_the_channel_faces": {"bonds_to_insulator_anions": 1.875, "bonds_to_insulator_cations": 0.062, "bonds_along_the_face": 0.0, "share_with_under_four_bonds": 0.062}, "largest_force_left_ev_angstrom": 0.448, "quench_ps": 13.8, "structure_from_learned_potential": {"lattice_angstrom": [[11.229, 0.0, 0.0], [0.0, 11.229, 0.0], [0.0, 0.0, 32.914]], "sites_fractional": [["Ge", 0.9641, 0.9815, 0.4241], ["Ge", 0.2875, 0.2771, 0.4277], ["Ge", 0.9575, 0.4848, 0.4282], ["Ge", 0.2719, 0.7652, 0.4277], ["Ge", 0.4934, 0.9689, 0.4246], ["Ge", 0.7616, 0.2617, 0.4131], ["Ge", 0.4886, 0.4935, 0.4173], ["Ge", 0.7473, 0.7819, 0.441], ["Ge", 0.3778, 0.1212, 0.3853], ["Ge", 0.3691, 0.6322, 0.379], ["Ge", 0.88, 0.1213, 0.3758], ["Ge", 0.8551, 0.6407, 0.3871], ["Si", 0.127, 0.3837, 0.3898], ["Si", 0.1192, 0.87, 0.3864], ["Si", 0.6235, 0.3814, 0.3762], ["Si", 0.6351, 0.8663, 0.3821], ["Si", 0.2442, 0.998, 0.3442], ["Si", 0.2441, 0.4992, 0.3424], ["Si", 0.7456, 0.9969, 0.3399], ["Si", 0.7522, 0.5063, 0.3405], ["Ge", 0.0118, 0.2587, 0.342], ["Ge", 0.9996, 0.7454, 0.3429], ["Ge", 0.4991, 0.2462, 0.3404], ["Ge", 0.5049, 0.7523, 0.3399], ["Ge", 0.1264, 0.1236, 0.2985], ["Ge", 0.3736, 0.3764, 0.2985], ["Ge", 0.1264, 0.6236, 0.2985], ["Ge", 0.3736, 0.8764, 0.2985], ["Ge", 0.6264, 0.1236, 0.2985], ["Ge", 0.8736, 0.3764, 0.2985], ["Ge", 0.6264, 0.6236, 0.2985], ["Ge", 0.8736, 0.8764, 0.2985], ["Ge", 0.0014, 0.9986, 0.2549], ["Ge", 0.2486, 0.2514, 0.2549], ["Ge", 0.0014, 0.4986, 0.2549], ["Ge", 0.2486, 0.7514, 0.2549], ["Ge", 0.5014, 0.9986, 0.2549], ["Ge", 0.7486, 0.2514, 0.2549], ["Ge", 0.5014, 0.4986, 0.2549], ["Ge", 0.7486, 0.7514, 0.2549], ["Ge", 0.3736, 0.1236, 0.2123], ["Ge", 0.3736, 0.6236, 0.2123], ["Ge", 0.8736, 0.1236, 0.2123], ["Ge", 0.8736, 0.6236, 0.2123], ["Si", 0.1264, 0.3764, 0.2123], ["Si", 0.1264, 0.8764, 0.2123], ["Si", 0.6264, 0.3764, 0.2123], ["Si", 0.6264, 0.8764, 0.2123], ["Si", 0.2486, 0.9986, 0.1706], ["Si", 0.2486, 0.4986, 0.1706], ["Si", 0.7486, 0.9986, 0.1706], ["Si", 0.7486, 0.4986, 0.1706], ["Ge", 0.0014, 0.2514, 0.1706], ["Ge", 0.0014, 0.7514, 0.1706], ["Ge", 0.5014, 0.2514, 0.1706], ["Ge", 0.5014, 0.7514, 0.1706], ["Ge", 0.1264, 0.1236, 0.1279], ["Ge", 0.3736, 0.3764, 0.1279], ["Ge", 0.1264, 0.6236, 0.1279], ["Ge", 0.3736, 0.8764, 0.1279], ["Ge", 0.6264, 0.1236, 0.1279], ["Ge", 0.8736, 0.3764, 0.1279], ["Ge", 0.6264, 0.6236, 0.1279], ["Ge", 0.8736, 0.8764, 0.1279], ["Ge", 0.0027, 0.0004, 0.086], ["Ge", 0.2493, 0.2468, 0.0845], ["Ge", 0.0031, 0.5033, 0.0863], ["Ge", 0.243, 0.75, 0.0829], ["Ge", 0.4927, 0.0091, 0.0844], ["Ge", 0.745, 0.2503, 0.0832], ["Ge", 0.4999, 0.504, 0.0829], ["Ge", 0.7435, 0.7527, 0.0825], ["Ge", 0.3621, 0.1203, 0.0374], ["Ge", 0.3629, 0.619, 0.0392], ["Ge", 0.8692, 0.1113, 0.0435], ["Ge", 0.8746, 0.6181, 0.0426], ["Si", 0.1328, 0.3838, 0.0467], ["Si", 0.1159, 0.8763, 0.0418], ["Si", 0.6258, 0.3827, 0.0402], ["Si", 0.6143, 0.8882, 0.0428], ["Si", 0.2455, 0.9711, 0.9943], ["Si", 0.2571, 0.474, 0.9964], ["Si", 0.7657, 0.9652, 0.9997], ["Si", 0.7785, 0.4794, 0.9987], ["Ge", 0.9825, 0.2759, 0.0122], ["Ge", 0.9654, 0.7716, 0.9996], ["Ge", 0.4893, 0.2646, 0.9997], ["Ge", 0.4612, 0.784, 0.0034], ["B", 0.4732, 0.4183, 0.5393], ["N", 0.0488, 0.1525, 0.6233], ["N", 0.1477, 0.6719, 0.6185], ["O", 0.0701, 0.7777, 0.8308], ["Ti", 0.839, 0.8489, 0.5675], ["B", 0.0288, 0.099, 0.4955], ["O", 0.2098, 0.7195, 0.7647], ["N", 0.7752, 0.1925, 0.9083], ["O", 0.3419, 0.7444, 0.5466], ["O", 0.5122, 0.1532, 0.6017], ["Ti", 0.9909, 0.9188, 0.835], ["O", 0.5893, 0.5673, 0.4509], ["O", 0.3387, 0.9685, 0.6691], ["O", 0.1388, 0.5618, 0.8687], ["O", 0.9029, 0.5705, 0.6366], ["O", 0.1095, 0.1087, 0.5261], ["Ti", 0.4824, 0.7782, 0.7891], ["O", 0.952, 0.5918, 0.9213], ["Ti", 0.2454, 0.252, 0.5285], ["O", 0.3531, 0.1595, 0.9306], ["N", 0.2554, 0.6573, 0.4658], ["N", 0.9551, 0.9559, 0.5865], ["N", 0.1086, 0.9867, 0.8787], ["B", 0.0581, 0.1141, 0.9581], ["O", 0.4271, 0.584, 0.6034], ["O", 0.8277, 0.4461, 0.893], ["Ti", 0.1173, 0.6315, 0.9241], ["O", 0.5761, 0.3021, 0.9083], ["O", 0.7119, 0.3464, 0.6217], ["Ti", 0.9187, 0.1613, 0.7147], ["N", 0.8223, 0.8352, 0.9804], ["Ti", 0.9007, 0.2443, 0.8685], ["O", 0.7681, 0.1828, 0.7403], ["N", 0.8265, 0.9343, 0.4502], ["Ti", 0.0484, 0.5355, 0.6174], ["N", 0.6947, 0.6091, 0.6178], ["B", 0.1184, 0.4722, 0.5423], ["B", 0.0096, 0.4151, 0.7342], ["O", 0.069, 0.296, 0.8702], ["N", 0.4136, 0.3092, 0.7086], ["O", 0.6735, 0.4948, 0.8443], ["O", 0.2806, 0.5153, 0.8155], ["O", 0.0871, 0.8929, 0.6651], ["B", 0.2685, 0.8187, 0.7503], ["B", 0.3006, 0.2784, 0.7833], ["B", 0.7274, 0.88, 0.8044], ["N", 0.9893, 0.3018, 0.7326], ["O", 0.537, 0.9729, 0.6407], ["B", 0.7696, 0.4289, 0.8564], ["B", 0.5845, 0.0661, 0.6203], ["O", 0.4896, 0.5584, 0.8658], ["O", 0.4136, 0.3416, 0.7831], ["Ti", 0.2204, 0.2586, 0.6315], ["O", 0.7051, 0.5709, 0.5094], ["Ti", 0.4163, 0.2991, 0.9255], ["O", 0.5598, 0.3886, 0.5677], ["N", 0.4843, 0.5223, 0.5137], ["O", 0.316, 0.3794, 0.8885], ["O", 0.2766, 0.1219, 0.8569], ["O", 0.8076, 0.3355, 0.8341], ["B", 0.811, 0.6487, 0.6246], ["Ti", 0.8746, 0.0763, 0.6307], ["O", 0.2587, 0.7329, 0.9208], ["O", 0.5211, 0.4531, 0.6658], ["B", 0.0023, 0.27, 0.6362], ["N", 0.3478, 0.8713, 0.9728], ["Ti", 0.1913, 0.4092, 0.8573], ["O", 0.736, 0.9336, 0.5336], ["O", 0.2183, 0.538, 0.5439], ["O", 0.0798, 0.2256, 0.9727], ["Ti", 0.1883, 0.0068, 0.6891], ["B", 0.3806, 0.8538, 0.8541], ["O", 0.1807, 0.915, 0.5929], ["Ti", 0.1127, 0.1387, 0.8377], ["O", 0.2607, 0.2115, 0.4749], ["N", 0.9429, 0.0754, 0.944], ["O", 0.3765, 0.3421, 0.5356], ["O", 0.4045, 0.8144, 0.6274], ["O", 0.4687, 0.914, 0.8313], ["O", 0.7325, 0.0678, 0.9657], ["O", 0.5617, 0.7248, 0.9656], ["O", 0.8545, 0.7658, 0.6179], ["N", 0.3355, 0.7566, 0.8328], ["N", 0.0822, 0.3709, 0.6328], ["N", 0.7618, 0.5604, 0.9551], ["Ti", 0.2636, 0.0383, 0.901], ["N", 0.7107, 0.0936, 0.6135], ["Ti", 0.3291, 0.6177, 0.5126], ["B", 0.6984, 0.2722, 0.728], ["B", 0.8909, 0.8191, 0.7611], ["O", 0.9135, 0.138, 0.5016], ["O", 0.5818, 0.1063, 0.8881], ["B", 0.8178, 0.1144, 0.9388], ["O", 0.1213, 0.3581, 0.5279], ["N", 0.1564, 0.0256, 0.9558], ["O", 0.3936, 0.8126, 0.747], ["N", 0.893, 0.8862, 0.8834], ["O", 0.8869, 0.7213, 0.5381], ["N", 0.168, 0.5333, 0.962], ["B", 0.3114, 0.2287, 0.7123], ["Ti", 0.323, 0.703, 0.5996], ["O", 0.0146, 0.5177, 0.5601], ["O", 0.1094, 0.0124, 0.7987], ["N", 0.3796, 0.8978, 0.8963], ["N", 0.0248, 0.5323, 0.7359], ["Ti", 0.7244, 0.0264, 0.4891], ["O", 0.6869, 0.8828, 0.9138], ["Ti", 0.6453, 0.2324, 0.5847], ["N", 0.8853, 0.2515, 0.6549], ["O", 0.379, 0.8757, 0.4431], ["B", 0.4836, 0.3208, 0.7449], ["O", 0.9588, 0.5509, 0.4772], ["O", 0.8723, 0.3711, 0.9893], ["Ti", 0.5746, 0.5069, 0.615], ["O", 0.3653, 0.3837, 0.9784], ["O", 0.4951, 0.6105, 0.7842], ["Ti", 0.8128, 0.2687, 0.5016], ["N", 0.0528, 0.0638, 0.7276], ["O", 0.6385, 0.8284, 0.7815], ["Ti", 0.0634, 0.8239, 0.6187], ["B", 0.6469, 0.204, 0.9017], ["B", 0.5933, 0.5541, 0.4931], ["O", 0.0629, 0.051, 0.4596], ["N", 0.2414, 0.1799, 0.681], ["Ti", 0.0128, 0.9288, 0.9219], ["B", 0.6101, 0.5742, 0.8686], ["B", 0.8503, 0.5328, 0.9225], ["O", 0.7109, 0.1947, 0.4586], ["N", 0.6973, 0.9192, 0.8448], ["N", 0.9333, 0.7455, 0.7347], ["O", 0.7024, 0.1882, 0.5325], ["O", 0.7148, 0.3344, 0.6926], ["N", 0.2141, 0.9277, 0.7403], ["O", 0.5782, 0.9957, 0.4697], ["Ti", 0.8655, 0.5633, 0.5216], ["O", 0.8422, 0.3935, 0.5309], ["N", 0.8519, 0.8848, 0.7926], ["B", 0.4312, 0.3755, 0.6701], ["O", 0.3995, 0.3827, 0.4414], ["O", 0.663, 0.6618, 0.8898], ["O", 0.2843, 0.1993, 0.7531], ["B", 0.3268, 0.8246, 0.93], ["O", 0.8651, 0.0245, 0.6792], ["B", 0.12, 0.0008, 0.7563], ["B", 0.7685, 0.8953, 0.8802], ["B", 0.4245, 0.9212, 0.6456], ["Ti", 0.4388, 0.5008, 0.8162], ["Ti", 0.7014, 0.7202, 0.9421], ["Ti", 0.106, 0.0537, 0.5811], ["Ti", 0.1989, 0.6794, 0.8189], ["B", 0.7723, 0.3146, 0.6565], ["O", 0.2146, 0.2946, 0.8114], ["O", 0.2462, 0.1756, 0.5806], ["O", 0.3486, 0.3558, 0.6399], ["N", 0.9474, 0.1136, 0.8418], ["O", 0.8621, 0.3563, 0.444], ["O", 0.0494, 0.7818, 0.952], ["B", 0.9829, 0.6391, 0.7343], ["O", 0.6, 0.3094, 0.7518], ["Ti", 0.5662, 0.9529, 0.8784]]}, "structure_after_r2scan": {"lattice_angstrom": [[11.229, 0.0, 0.0], [0.0, 11.229, 0.0], [0.0, 0.0, 32.914]], "sites_fractional": [["Ge", 0.9726, 0.9724, 0.4237], ["Ge", 0.2843, 0.2808, 0.4275], ["Ge", 0.9641, 0.4806, 0.4327], ["Ge", 0.2736, 0.7606, 0.4292], ["Ge", 0.4858, 0.9735, 0.4256], ["Ge", 0.7603, 0.2652, 0.4137], ["Ge", 0.4892, 0.4956, 0.4193], ["Ge", 0.7629, 0.7898, 0.4202], ["Ge", 0.375, 0.1253, 0.3859], ["Ge", 0.3686, 0.6302, 0.38], ["Ge", 0.8806, 0.1212, 0.3789], ["Ge", 0.87, 0.625, 0.3859], ["Si", 0.1269, 0.3849, 0.3901], ["Si", 0.1253, 0.8652, 0.3865], ["Si", 0.6231, 0.3837, 0.3777], ["Si", 0.6154, 0.8762, 0.3787], ["Si", 0.2457, 0.9976, 0.3441], ["Si", 0.2444, 0.4997, 0.3421], ["Si", 0.7481, 0.9985, 0.34], ["Si", 0.7502, 0.5047, 0.34], ["Ge", 0.0104, 0.2584, 0.3425], ["Ge", 0.0025, 0.7477, 0.3422], ["Ge", 0.5003, 0.2473, 0.3407], ["Ge", 0.499, 0.7468, 0.3384], ["Ge", 0.1264, 0.1236, 0.2985], ["Ge", 0.3736, 0.3764, 0.2985], ["Ge", 0.1264, 0.6236, 0.2985], ["Ge", 0.3736, 0.8764, 0.2985], ["Ge", 0.6264, 0.1236, 0.2985], ["Ge", 0.8736, 0.3764, 0.2985], ["Ge", 0.6264, 0.6236, 0.2985], ["Ge", 0.8736, 0.8764, 0.2985], ["Ge", 0.0014, 0.9986, 0.2549], ["Ge", 0.2486, 0.2514, 0.2549], ["Ge", 0.0014, 0.4986, 0.2549], ["Ge", 0.2486, 0.7514, 0.2549], ["Ge", 0.5014, 0.9986, 0.2549], ["Ge", 0.7486, 0.2514, 0.2549], ["Ge", 0.5014, 0.4986, 0.2549], ["Ge", 0.7486, 0.7514, 0.2549], ["Ge", 0.3736, 0.1236, 0.2123], ["Ge", 0.3736, 0.6236, 0.2123], ["Ge", 0.8736, 0.1236, 0.2123], ["Ge", 0.8736, 0.6236, 0.2123], ["Si", 0.1264, 0.3764, 0.2123], ["Si", 0.1264, 0.8764, 0.2123], ["Si", 0.6264, 0.3764, 0.2123], ["Si", 0.6264, 0.8764, 0.2123], ["Si", 0.2486, 0.9986, 0.1706], ["Si", 0.2486, 0.4986, 0.1706], ["Si", 0.7486, 0.9986, 0.1706], ["Si", 0.7486, 0.4986, 0.1706], ["Ge", 0.0014, 0.2514, 0.1706], ["Ge", 0.0014, 0.7514, 0.1706], ["Ge", 0.5014, 0.2514, 0.1706], ["Ge", 0.5014, 0.7514, 0.1706], ["Ge", 0.1264, 0.1236, 0.1279], ["Ge", 0.3736, 0.3764, 0.1279], ["Ge", 0.1264, 0.6236, 0.1279], ["Ge", 0.3736, 0.8764, 0.1279], ["Ge", 0.6264, 0.1236, 0.1279], ["Ge", 0.8736, 0.3764, 0.1279], ["Ge", 0.6264, 0.6236, 0.1279], ["Ge", 0.8736, 0.8764, 0.1279], ["Ge", 0.0057, 0.9984, 0.0863], ["Ge", 0.2502, 0.2461, 0.0853], ["Ge", 0.0046, 0.5014, 0.0866], ["Ge", 0.2473, 0.7462, 0.0833], ["Ge", 0.4971, 0.005, 0.085], ["Ge", 0.749, 0.2468, 0.0833], ["Ge", 0.5016, 0.5027, 0.083], ["Ge", 0.7465, 0.7508, 0.0828], ["Ge", 0.3602, 0.1114, 0.0392], ["Ge", 0.3678, 0.6171, 0.0382], ["Ge", 0.8739, 0.1088, 0.0428], ["Ge", 0.8779, 0.6166, 0.0423], ["Si", 0.1351, 0.3819, 0.0469], ["Si", 0.1199, 0.8728, 0.0426], ["Si", 0.6328, 0.3833, 0.0406], ["Si", 0.6212, 0.8871, 0.0427], ["Si", 0.2509, 0.9654, 0.9955], ["Si", 0.2625, 0.4693, 0.9973], ["Si", 0.772, 0.962, 0.9994], ["Si", 0.7848, 0.4764, 0.9982], ["Ge", 0.9874, 0.273, 0.012], ["Ge", 0.9715, 0.7698, 0.0001], ["Ge", 0.4865, 0.2624, 0.0076], ["Ge", 0.4705, 0.7821, 0.0041], ["B", 0.4763, 0.4029, 0.5364], ["N", 0.0483, 0.1447, 0.6235], ["N", 0.1544, 0.6642, 0.6186], ["O", 0.0952, 0.7762, 0.8343], ["Ti", 0.8364, 0.843, 0.5697], ["B", 0.0209, 0.0861, 0.4951], ["O", 0.2253, 0.7084, 0.768], ["N", 0.7869, 0.1877, 0.9085], ["O", 0.3572, 0.7289, 0.547], ["O", 0.517, 0.1208, 0.601], ["Ti", 0.0058, 0.9114, 0.836], ["O", 0.5903, 0.5773, 0.4514], ["O", 0.354, 0.9518, 0.6714], ["O", 0.1512, 0.5554, 0.8703], ["O", 0.9013, 0.5991, 0.6345], ["O", 0.0902, 0.1158, 0.5272], ["Ti", 0.4981, 0.769, 0.7904], ["O", 0.9609, 0.5953, 0.9222], ["Ti", 0.236, 0.2546, 0.5271], ["O", 0.3739, 0.152, 0.9354], ["N", 0.2655, 0.6483, 0.4665], ["N", 0.9653, 0.9373, 0.5899], ["N", 0.1259, 0.9803, 0.8805], ["B", 0.0662, 0.111, 0.9587], ["O", 0.4287, 0.5531, 0.6003], ["O", 0.8466, 0.4392, 0.895], ["Ti", 0.1281, 0.6274, 0.925], ["O", 0.5882, 0.2945, 0.9157], ["O", 0.7037, 0.3187, 0.6206], ["Ti", 0.9298, 0.1551, 0.7151], ["N", 0.829, 0.8316, 0.9806], ["Ti", 0.9156, 0.2379, 0.8699], ["O", 0.7842, 0.1776, 0.7428], ["N", 0.8283, 0.9167, 0.4452], ["Ti", 0.046, 0.5372, 0.6246], ["N", 0.6969, 0.572, 0.6104], ["B", 0.1173, 0.475, 0.5458], ["B", 0.0264, 0.4105, 0.7175], ["O", 0.0837, 0.2861, 0.873], ["N", 0.4188, 0.2962, 0.7085], ["O", 0.7228, 0.5126, 0.8411], ["O", 0.2881, 0.5053, 0.8166], ["O", 0.1026, 0.8914, 0.6655], ["B", 0.2788, 0.81, 0.7533], ["B", 0.305, 0.2702, 0.7835], ["B", 0.7448, 0.8691, 0.8053], ["N", 0.0047, 0.2991, 0.726], ["O", 0.5452, 0.9385, 0.6382], ["B", 0.8027, 0.4324, 0.8556], ["B", 0.5915, 0.034, 0.619], ["O", 0.524, 0.52, 0.8612], ["O", 0.4179, 0.3324, 0.7821], ["Ti", 0.2192, 0.2566, 0.6315], ["O", 0.7132, 0.5662, 0.5082], ["Ti", 0.4258, 0.2949, 0.9283], ["O", 0.5595, 0.3591, 0.5638], ["N", 0.4931, 0.5089, 0.5126], ["O", 0.3287, 0.3719, 0.8907], ["O", 0.2938, 0.1218, 0.8621], ["O", 0.8389, 0.337, 0.8335], ["B", 0.792, 0.6457, 0.621], ["Ti", 0.8802, 0.0598, 0.6322], ["O", 0.2702, 0.7265, 0.922], ["O", 0.5258, 0.4394, 0.6653], ["B", 0.9997, 0.2619, 0.6359], ["N", 0.3549, 0.8682, 0.9737], ["Ti", 0.203, 0.4014, 0.8596], ["O", 0.745, 0.9246, 0.5295], ["O", 0.2197, 0.5377, 0.5471], ["O", 0.0852, 0.2239, 0.9724], ["Ti", 0.2051, 0.9985, 0.6896], ["B", 0.4009, 0.8433, 0.8562], ["O", 0.1991, 0.9224, 0.5918], ["Ti", 0.1292, 0.13, 0.8418], ["O", 0.2444, 0.211, 0.4731], ["N", 0.9525, 0.0692, 0.9447], ["O", 0.3699, 0.3401, 0.5323], ["O", 0.4008, 0.7863, 0.6311], ["O", 0.4857, 0.9057, 0.8326], ["O", 0.7395, 0.062, 0.9648], ["O", 0.5684, 0.7208, 0.9656], ["O", 0.7899, 0.7692, 0.6157], ["N", 0.3631, 0.7411, 0.8351], ["N", 0.0782, 0.364, 0.633], ["N", 0.7702, 0.5572, 0.9546], ["Ti", 0.2809, 0.0321, 0.9044], ["N", 0.7169, 0.0648, 0.6116], ["Ti", 0.3358, 0.6038, 0.5135], ["B", 0.7025, 0.2547, 0.7291], ["B", 0.9084, 0.7963, 0.763], ["O", 0.9039, 0.1239, 0.4931], ["O", 0.5939, 0.1092, 0.8853], ["B", 0.8279, 0.109, 0.9389], ["O", 0.1177, 0.3648, 0.5275], ["N", 0.167, 0.0255, 0.957], ["O", 0.4034, 0.8144, 0.7505], ["N", 0.9088, 0.8768, 0.8841], ["O", 0.8879, 0.7123, 0.5431], ["N", 0.1783, 0.5214, 0.9602], ["B", 0.3141, 0.2198, 0.7124], ["Ti", 0.3315, 0.676, 0.599], ["O", 0.0155, 0.5161, 0.5652], ["O", 0.1266, 0.0115, 0.8005], ["N", 0.3945, 0.8899, 0.8976], ["N", 0.0446, 0.5261, 0.7092], ["Ti", 0.7282, 0.0224, 0.4886], ["O", 0.7005, 0.8781, 0.9129], ["Ti", 0.6458, 0.203, 0.5835], ["N", 0.8832, 0.2391, 0.6541], ["O", 0.3766, 0.8757, 0.4439], ["B", 0.4888, 0.3063, 0.745], ["O", 0.9639, 0.5476, 0.4811], ["O", 0.8781, 0.3685, 0.9886], ["Ti", 0.5768, 0.473, 0.6124], ["O", 0.3729, 0.3747, 0.9815], ["O", 0.5062, 0.6012, 0.7819], ["Ti", 0.81, 0.2637, 0.501], ["N", 0.0648, 0.0595, 0.7297], ["O", 0.6548, 0.8172, 0.7832], ["Ti", 0.0941, 0.8262, 0.6171], ["B", 0.6583, 0.2003, 0.9038], ["B", 0.6, 0.5502, 0.4931], ["O", 0.0653, 0.0183, 0.4647], ["N", 0.2446, 0.1705, 0.6805], ["Ti", 0.0252, 0.9237, 0.9229], ["B", 0.6373, 0.5668, 0.8653], ["B", 0.8631, 0.5296, 0.9234], ["O", 0.7016, 0.2018, 0.4585], ["N", 0.7169, 0.9186, 0.8445], ["N", 0.9524, 0.7274, 0.7352], ["O", 0.7082, 0.1665, 0.5309], ["O", 0.7034, 0.3034, 0.691], ["N", 0.2159, 0.9143, 0.7417], ["O", 0.5836, 0.9894, 0.4681], ["Ti", 0.8683, 0.555, 0.5263], ["O", 0.8432, 0.3821, 0.5324], ["N", 0.8705, 0.8651, 0.7939], ["B", 0.4356, 0.3628, 0.6706], ["O", 0.3998, 0.3813, 0.4416], ["O", 0.6634, 0.6613, 0.8889], ["O", 0.2838, 0.1927, 0.7529], ["B", 0.339, 0.8182, 0.931], ["O", 0.8756, 0.0145, 0.6815], ["B", 0.1319, 0.995, 0.7587], ["B", 0.7846, 0.8905, 0.8801], ["B", 0.4318, 0.8942, 0.6468], ["Ti", 0.4477, 0.4919, 0.8133], ["Ti", 0.7074, 0.7151, 0.9415], ["Ti", 0.1074, 0.0543, 0.5808], ["Ti", 0.2183, 0.6722, 0.8228], ["B", 0.7657, 0.2904, 0.6558], ["O", 0.2244, 0.2847, 0.8134], ["O", 0.24, 0.179, 0.5795], ["O", 0.3497, 0.3466, 0.6409], ["N", 0.9623, 0.1064, 0.8437], ["O", 0.864, 0.3552, 0.4454], ["O", 0.0628, 0.7788, 0.9537], ["B", 0.9995, 0.6273, 0.7225], ["O", 0.6042, 0.2897, 0.7532], ["Ti", 0.584, 0.9535, 0.8777]]}, "definitions": "The barrier for holes is the channel's valence edge less the insulator's, and that for electrons is the insulator's conduction edge less the channel's. By our own rule, the glass's valence edge passes over one filled level for every 20 anions, which in oxides usually puts it 0.2 to 0.7 eV under the highest, and with nitrogen can put it further. Its conduction edge passes over up to as many empty levels that are spread over fewer than ten atoms.", "run_times": ["r²SCAN and HSE06 on the channel's crystal in our DFT code (8 atoms): 227 s on 16 vCPUs (AMD EPYC).", "melt, quench and vibrations of the glass with PET-MAD, 6 runs (121 atoms): 1,497 to 3,290 s each on 4 vCPUs (AMD EPYC, Intel Xeon).", "r²SCAN relaxation of the glass in our DFT code, 6 runs (121 atoms): 333 to 640 s each on 16 vCPUs (AMD EPYC, Intel Xeon).", "levels of the glass in our DFT code, once with HSE06 and twice with dielectric-dependent PBE0, 6 runs (121 atoms): 340 to 1,457 s each on 16 vCPUs (AMD EPYC, Intel Xeon).", "melt and quench of the insulator on the channel with PET-MAD, 10 runs (248 atoms): 728 to 1,962 s each on 16 vCPUs (AMD EPYC, Intel Xeon).", "r²SCAN relaxation of the stack in our DFT code, 10 runs (248 atoms): 238 to 634 s each on 16 vCPUs (AMD EPYC, Intel Xeon)."]}